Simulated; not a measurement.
{"material": "amorphous SiO₂/largely crystalline HfO₂ with an oxide layer of V, at 10.9×10¹⁴ cations/cm²", "family": "thinner and thicker dipole layers between amorphous silica and largely crystalline hafnia", "design": {"dopant": "V", "codopant": null, "share": 50, "cations": 12}, "added_cations_1e14_per_cm2": {"V": 10.88}, "method": "Learned potentials made this structure. NEP89 quenched the two films, and PET-MAD relaxed them, and then, with every mass set to 25 u, melted the middle of the stack at 5000 K, held it at 3200 K for 4.5 ps, cooled it to 1400 K in 9 ps and then to 100 K, and relaxed it. r²SCAN at 500 eV (PAW, Γ point, dipole correction) then relaxed it for up to 12 steps, towards 0.12 eV/Å. Atoms tagged 0 stayed where the potentials put them, and those tagged 2 moved as one body. The undoped stacks' and crystalline oxides' values were calculated beforehand in the DFT code, with the same PAW files. A threshold shift is the vacuum step of a blank, which is the same stack with a layer of HfO₂, less this stack's. Each film's order is measured by the strongest Bragg peak of its outermost 12 cations, which is 1 in a perfect crystal. With only that many atoms, even a glass has a sizeable peak by chance. They are mostly atoms that are held during the melt, so either film can be less ordered nearer the layer. A cell counts only if a chain of bonds to oxygen joins the silica to the hafnia. By our own rule, a bond is within 1.25 times the sum of two covalent radii, or 3.1 Å for Ag, Cd, Hg, Tl, Pb, Bi and Po. This test wasn't applied to the blank's cells, or to those of the check against measurements. The blank's layer has as many cations as this one. What HSE06 adds to the blank is taken from a blank with eight.", "check_against_measurements": "At this dose the method failed its check. With La, Al and Y, mean shifts from the blank were 0.37 V off, where predicting no shift gives 0.29, though the three came out in the measured order. From the stack with no layer, which wasn't the check's zero, they were 0.20 V off. The measured values were interpolated or scaled from other doses, and the other elements and quantities are unchecked at this one. No measured shift was compared for V.", "limits": "There is no silicon channel, gate metal or fixed charge, and the layer was put at the interface by hand. The potentials have no explicit long-range electrostatics. PET-MAD's energies favour large dipoles more than r²SCAN's do, so it probably exaggerates differences between layers. The slab's free faces can set its gap. The melt's height is fixed by an assumed volume for each oxide, which the added thickness mostly repeats.", "zero_of_the_shifts": "The blank only adds HfO₂ to HfO₂, which should shift nothing, yet its vacuum step lies 0.41 ± 0.05 V from that of the stack with no layer, for an unknown cause. So the zero of these shifts is unsure by about that much, and those from the blank were mostly more negative than the measured ones.", "threshold_shift_of_all_cells_V": {"mean": -0.652, "standard_error": 0.079, "cells": 111, "mean_from_the_stack_with_no_layer": -0.259}, "r2SCAN": {"vacuum_step_hafnia_less_silica_eV": -1.329, "slab_gap_eV": 1.941, "highest_filled_state_shares": {"Si": 0.0, "O": 0.94, "Hf": 0.03, "V": 0.03}, "lowest_empty_state_shares": {"Si": 0.0, "O": 0.26, "Hf": 0.02, "V": 0.72}, "threshold_shift_V": -0.276, "largest_force_left_eV_per_angstrom": 0.288, "dopants": {"V": {"effective_coordination_number": 3.8, "oxygen_bond_angstrom": 1.722, "share_of_its_oxygens_on_Si": 0.14, "share_of_its_oxygens_on_Hf": 0.5}}, "strongest_Bragg_peak_of_the_outermost": {"Hf": 1.0, "Si": 0.8}, "fewest_bonds_to_cut_to_part_the_films": 6, "Si_O_Si_bridges": 44, "oxygens_on_one_Si": 8, "O_O_bonds": 0}, "structure_from_the_learned_potentials": {"cell_angstrom": [10.5, 10.5, 32.0], "elements": "Si Si Si O Si O Si O O O O Si Si Si Si O O Si O Si Si O O Si O Si O O Si O O Si O Si O Si Si O Si Si Si O O O O O O O O Si O O O O Si O O O O O O O O O O O O O O O O O O Hf Hf O O O O O O O O O Hf O O O O O O O O Hf O O O Hf O Hf O O Hf O Hf Hf Hf O O O Hf O O Hf Hf O O Hf O O Hf Hf O O O Hf Hf O O Hf Hf O Hf O O O O Hf Hf O O Hf O O O O O V V V O V O V O O O O O O V O O V O V O O O O O O V O V O O O O O O V V O O O", "tags": "101111000111011101011101101001101000010001110000010101001001000001010111211112112111222122212111221211221122222222112222112121111211212112121221111111111111111111111111111111111111111111", "positions_angstrom": [[3.105, 6.91, 11.313], [4.583, 10.281, 6.33], [5.785, 5.959, 11.303], [0.373, 3.748, 12.118], [1.987, 9.856, 10.61], [8.595, 3.794, 10.234], [7.96, 3.932, 8.715], [3.571, 0.845, 5.572], [2.392, 4.998, 7.834], [3.066, 3.384, 11.115], [6.028, 6.777, 9.916], [8.56, 5.89, 12.783], [2.43, 1.911, 6.089], [5.952, 0.652, 12.354], [4.633, 3.054, 10.698], [2.949, 0.528, 9.98], [4.439, 0.126, 7.933], [1.79, 4.33, 11.355], [9.932, 1.533, 7.588], [9.944, 4.449, 10.85], [8.424, 10.074, 10.992], [4.539, 6.689, 12.023], [4.771, 2.489, 9.11], [1.051, 0.265, 13.517], [5.482, 4.4, 10.904], [3.667, 1.329, 8.734], [3.247, 6.252, 9.819], [2.744, 3.464, 5.66], [8.448, 7.494, 6.886], [0.27, 9.56, 14.305], [9.042, 2.598, 15.263], [3.612, 7.319, 6.617], [2.1, 5.791, 12.009], [7.721, 10.218, 6.148], [0.664, 5.128, 5.968], [2.115, 6.365, 8.665], [6.062, 6.389, 8.355], [8.985, 10.098, 12.514], [2.249, 4.91, 6.209], [8.604, 1.15, 8.442], [9.87, 1.815, 5.984], [0.847, 4.426, 9.986], [0.813, 9.465, 9.538], [9.486, 5.879, 11.423], [9.361, 3.34, 5.647], [0.924, 1.578, 5.519], [7.606, 2.42, 8.257], [9.434, 7.773, 8.164], [8.337, 8.736, 5.846], [10.277, 8.196, 9.451], [4.711, 6.505, 7.495], [4.851, 10.19, 13.088], [7.852, 10.403, 7.761], [6.818, 10.368, 11.188], [9.651, 4.77, 6.39], [9.295, 4.494, 7.963], [0.783, 6.898, 9.498], [6.132, 10.405, 5.803], [3.072, 6.178, 5.56], [8.776, 4.462, 13.517], [4.128, 8.732, 6.03], [7.008, 7.414, 7.58], [8.808, 6.131, 6.056], [6.715, 4.896, 8.345], [2.352, 7.602, 7.626], [4.584, 9.568, 19.504], [8.712, 0.802, 5.405], [2.731, 8.467, 11.041], [2.51, 1.845, 7.716], [8.938, 0.752, 9.973], [7.027, 6.0, 12.3], [0.723, 4.121, 14.91], [8.757, 1.657, 26.522], [3.474, 6.75, 22.382], [8.784, 0.063, 22.488], [9.908, 8.693, 22.939], [2.005, 1.654, 22.419], [8.727, 3.408, 24.567], [1.315, 10.441, 11.954], [3.959, 9.064, 16.033], [1.073, 8.643, 26.595], [4.406, 8.527, 22.91], [0.156, 8.241, 19.158], [2.193, 3.757, 20.801], [4.882, 5.146, 25.052], [8.761, 8.65, 26.531], [8.724, 10.397, 24.575], [5.641, 3.808, 14.729], [6.002, 3.399, 24.755], [3.512, 1.65, 26.534], [8.73, 6.908, 24.566], [4.67, 1.664, 22.993], [0.757, 6.902, 24.766], [3.346, 3.358, 22.37], [3.871, 1.196, 20.733], [10.256, 3.214, 20.956], [3.513, 8.641, 26.522], [7.471, 6.899, 26.148], [2.231, 5.118, 22.878], [10.137, 5.154, 25.053], [7.931, 9.047, 21.507], [4.074, 1.238, 18.018], [7.466, 3.403, 26.148], [3.478, 6.879, 24.574], [8.327, 7.091, 22.417], [3.663, 10.383, 22.41], [10.137, 8.649, 25.065], [3.472, 10.402, 24.577], [3.473, 3.39, 24.568], [3.511, 5.137, 26.528], [10.138, 1.651, 25.06], [1.071, 1.652, 26.59], [1.068, 5.151, 26.586], [7.469, 10.401, 26.156], [7.988, 4.236, 18.639], [5.114, 3.305, 21.269], [0.75, 3.401, 24.769], [2.222, 10.397, 26.165], [6.322, 8.647, 26.579], [0.751, 10.398, 24.782], [8.721, 3.469, 22.4], [6.108, 5.107, 21.179], [6.316, 5.15, 26.577], [10.066, 4.935, 22.952], [8.758, 5.158, 26.519], [6.436, 8.762, 20.043], [7.111, 2.443, 15.112], [1.795, 6.955, 21.23], [7.777, 3.924, 20.623], [2.221, 6.893, 26.159], [0.853, 5.127, 21.412], [2.156, 9.471, 21.602], [4.881, 1.651, 25.058], [10.255, 0.152, 21.088], [6.319, 1.656, 26.581], [9.841, 1.754, 22.997], [6.316, 6.389, 15.403], [4.889, 8.645, 25.055], [0.485, 8.554, 21.103], [5.997, 10.4, 24.771], [6.204, 1.814, 19.545], [2.221, 3.397, 26.156], [6.003, 6.895, 24.757], [7.514, 5.204, 22.702], [3.01, 8.272, 13.658], [7.415, 1.673, 22.117], [2.271, 9.766, 18.207], [7.23, 1.16, 18.267], [3.71, 9.542, 14.275], [5.798, 1.602, 21.251], [7.969, 7.653, 19.077], [5.838, 4.997, 15.978], [6.853, 1.316, 13.527], [9.442, 7.239, 18.461], [5.147, 1.862, 11.632], [6.644, 1.243, 16.659], [5.58, 7.552, 18.46], [4.262, 6.111, 20.447], [9.481, 7.654, 16.827], [6.882, 8.65, 13.362], [10.163, 3.292, 14.102], [0.387, 1.702, 13.665], [1.372, 8.237, 16.267], [8.398, 8.866, 13.699], [4.729, 5.198, 22.866], [10.12, 9.209, 15.958], [2.51, 0.306, 14.291], [9.034, 8.643, 10.446], [4.554, 5.211, 17.207], [9.046, 7.204, 13.604], [9.531, 5.464, 18.572], [5.727, 10.366, 21.491], [3.45, 0.355, 19.157], [8.524, 2.238, 18.403], [0.806, 1.724, 21.116], [6.241, 5.157, 19.121], [7.489, 10.122, 18.86], [8.437, 9.462, 15.355], [9.754, 6.718, 21.138], [1.595, 1.318, 19.751], [7.194, 4.102, 16.746], [4.59, 6.272, 18.646], [2.718, 8.51, 17.162], [10.299, 10.422, 16.929], [3.05, 7.08, 18.156], [6.531, 7.115, 21.332]]}, "structure_after_r2SCAN": {"cell_angstrom": [10.5, 10.5, 32.0], "elements": "Si Si Si O Si O Si O O O O Si Si Si Si O O Si O Si Si O O Si O Si O O Si O O Si O Si O Si Si O Si Si Si O O O O O O O O Si O O O O Si O O O O O O O O O O O O O O O O O O Hf Hf O O O O O O O O O Hf O O O O O O O O Hf O O O Hf O Hf O O Hf O Hf Hf Hf O O O Hf O O Hf Hf O O Hf O O Hf Hf O O O Hf Hf O O Hf Hf O Hf O O O O Hf Hf O O Hf O O O O O V V V O V O V O O O O O O V O O V O V O O O O O O V O V O O O O O O V V O O O", "tags": "101111000111011101011101101001101000010001110000010101001001000001010111211112112111222122212111221211221122222222112222112121111211212112121221111111111111111111111111111111111111111111", "positions_angstrom": [[3.121, 6.906, 11.308], [4.583, 10.281, 6.33], [5.814, 5.98, 11.303], [0.391, 3.75, 12.104], [2.027, 9.858, 10.612], [8.6, 3.775, 10.234], [7.96, 3.932, 8.715], [3.571, 0.845, 5.572], [2.392, 4.998, 7.834], [3.085, 3.401, 11.107], [6.059, 6.797, 9.918], [8.571, 5.882, 12.823], [2.43, 1.911, 6.089], [6.207, 0.943, 12.439], [4.655, 3.091, 10.678], [2.99, 0.514, 9.976], [4.439, 0.126, 7.933], [1.806, 4.343, 11.334], [9.932, 1.533, 7.588], [9.951, 4.428, 10.836], [8.544, 10.126, 11.035], [4.553, 6.685, 12.013], [4.771, 2.489, 9.11], [1.289, 0.348, 13.514], [5.504, 4.438, 10.867], [3.667, 1.329, 8.734], [3.251, 6.259, 9.813], [2.744, 3.464, 5.66], [8.448, 7.494, 6.886], [0.549, 9.624, 14.292], [9.441, 2.868, 15.417], [3.612, 7.319, 6.617], [2.108, 5.797, 12.0], [7.721, 10.218, 6.148], [0.664, 5.128, 5.968], [2.115, 6.365, 8.665], [6.062, 6.389, 8.355], [9.175, 10.084, 12.532], [2.249, 4.91, 6.209], [8.604, 1.15, 8.442], [9.87, 1.815, 5.984], [0.852, 4.43, 9.975], [0.844, 9.462, 9.555], [9.482, 5.825, 11.461], [9.361, 3.34, 5.647], [0.924, 1.578, 5.519], [7.606, 2.42, 8.257], [9.434, 7.773, 8.164], [8.337, 8.736, 5.846], [10.287, 8.207, 9.445], [4.711, 6.505, 7.495], [5.252, 10.508, 13.359], [7.852, 10.403, 7.761], [6.981, 10.544, 11.305], [9.651, 4.77, 6.39], [9.295, 4.494, 7.963], [0.784, 6.899, 9.499], [6.132, 10.405, 5.803], [3.072, 6.178, 5.56], [8.764, 4.457, 13.633], [4.128, 8.732, 6.03], [7.008, 7.414, 7.58], [8.808, 6.131, 6.056], [6.715, 4.896, 8.345], [2.352, 7.602, 7.626], [5.321, 10.368, 19.139], [8.712, 0.802, 5.405], [2.738, 8.464, 11.093], [2.51, 1.845, 7.716], [9.023, 0.768, 9.958], [7.043, 6.002, 12.327], [1.097, 4.266, 14.728], [9.303, 2.226, 26.506], [4.004, 7.317, 22.4], [9.389, 0.634, 22.455], [10.482, 9.254, 22.897], [2.61, 2.16, 22.409], [9.273, 3.977, 24.552], [1.429, 10.525, 11.946], [4.362, 9.462, 16.141], [1.618, 9.212, 26.58], [4.917, 9.1, 22.906], [0.736, 8.71, 19.128], [2.624, 4.184, 20.877], [5.428, 5.714, 25.036], [9.307, 9.218, 26.516], [9.27, 10.965, 24.56], [5.919, 4.277, 14.809], [6.547, 3.968, 24.74], [4.057, 2.219, 26.518], [9.276, 7.476, 24.551], [5.244, 2.225, 22.962], [1.303, 7.471, 24.751], [3.905, 3.904, 22.388], [4.429, 1.769, 20.657], [10.736, 3.811, 20.925], [4.059, 9.209, 26.506], [8.017, 7.467, 26.132], [2.792, 5.654, 22.846], [10.683, 5.722, 25.038], [8.484, 9.656, 21.46], [4.444, 2.079, 17.941], [8.012, 3.972, 26.132], [4.024, 7.448, 24.558], [8.873, 7.69, 22.365], [4.209, 10.962, 22.353], [10.683, 9.217, 25.049], [4.018, 10.971, 24.562], [4.019, 3.959, 24.552], [4.057, 5.705, 26.512], [10.684, 2.22, 25.044], [1.616, 2.22, 26.575], [1.614, 5.72, 26.57], [8.015, 10.969, 26.14], [8.435, 4.744, 18.632], [5.637, 3.862, 21.235], [1.295, 3.97, 24.754], [2.768, 10.966, 26.15], [6.868, 9.215, 26.564], [1.296, 10.967, 24.766], [9.244, 4.025, 22.372], [6.641, 5.693, 21.187], [6.862, 5.718, 26.562], [10.599, 5.515, 22.935], [9.304, 5.726, 26.503], [7.0, 9.396, 19.968], [7.503, 3.038, 14.936], [2.285, 7.549, 21.352], [8.252, 4.452, 20.614], [2.767, 7.462, 26.143], [1.36, 5.703, 21.425], [2.818, 10.048, 21.346], [5.426, 2.219, 25.042], [10.872, 0.729, 21.098], [6.864, 2.225, 26.565], [10.394, 2.346, 22.983], [6.604, 6.855, 15.431], [5.435, 9.213, 25.04], [1.07, 9.192, 21.037], [6.542, 10.969, 24.756], [6.783, 2.334, 19.512], [2.767, 3.966, 26.141], [6.549, 7.464, 24.742], [8.073, 5.796, 22.667], [3.471, 8.46, 13.764], [7.966, 2.201, 22.063], [2.769, 10.394, 18.256], [7.777, 1.681, 18.153], [4.031, 9.793, 14.388], [6.352, 2.175, 21.188], [8.49, 8.175, 19.096], [6.172, 5.465, 16.055], [7.157, 1.793, 13.447], [9.97, 7.661, 18.576], [5.224, 1.96, 11.65], [7.121, 1.815, 16.588], [6.038, 8.103, 18.53], [4.734, 6.63, 20.495], [9.962, 7.903, 16.897], [7.043, 8.7, 13.375], [10.451, 3.373, 14.122], [0.575, 1.761, 13.698], [1.765, 8.741, 16.394], [8.562, 8.864, 13.729], [5.284, 5.754, 22.87], [10.418, 9.436, 15.96], [2.752, 0.477, 14.246], [9.055, 8.671, 10.445], [4.924, 5.726, 17.307], [9.148, 7.171, 13.612], [10.037, 5.892, 18.684], [6.216, 10.904, 21.426], [4.034, 1.034, 19.038], [9.038, 2.79, 18.332], [1.435, 2.407, 21.071], [6.715, 5.712, 19.126], [8.124, 10.65, 18.742], [8.686, 9.495, 15.35], [10.257, 7.281, 21.058], [2.099, 1.971, 19.677], [7.619, 4.654, 16.724], [5.051, 6.818, 18.713], [3.106, 9.04, 17.295], [10.506, 10.753, 16.806], [3.487, 7.633, 18.298], [7.063, 7.711, 21.292]]}, "notes_on_the_results": {"note": "This is one small cell. Its step scatters from cell to cell by 0.6 to 1.2 V, depending on the layer, so only the mean of many is a prediction. A state's shares are as the DFT code divides it among the atoms, and another division would give other shares. In 27 of the 111 cells in the mean, cutting 3 bonds or fewer would part the two films. The other 84 have a mean shift of −0.61 ± 0.08 V."}, "run_times": ["melt and quench of 2 cells with the learned potential PET-MAD, 64 runs (186 atoms): 2,496 to 8,073 s each on 4 vCPUs (AMD EPYC, Intel Xeon).", "r²SCAN relaxation, 127 runs (186 atoms): 136 to 1,476 s each on 16 vCPUs (AMD EPYC, Intel Xeon).", "HSE06 single point, 4 runs (186 atoms): 783 to 1,793 s each on 16 vCPUs (AMD EPYC, Intel Xeon)."]}